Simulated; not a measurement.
{"formula": "VNiRhZn", "space_group": "P4mm", "property": "Bader charges", "method": {"name": "r²SCAN, with Bader's analysis of the density", "program": "our DFT code", "known_error": "In our tests on over 100 crystals, our DFT code's and VASP's mean charges of an element differed by 0.01 e in the median, and by about 0.3 e at most, in perchlorates, where our DFT code's match a calculation with all the electrons."}, "notes": ["A Bader charge is not an oxidation state: in a salt it's usually smaller, and in an alloy it also counts how the atoms share the space.", "Our own script averages the atoms' charges, and gives any maximum of the density on a bond between two like atoms of a non-metal or metalloid to those atoms.", "Electrons between the atoms, as in an electride, count as an atom's unless the density has a maximum there.", "The remaining notes are on the crystal's structure and ground state.", "r²SCAN can give a metal moments that are too large, or that the real one lacks, and can choose the wrong order."], "caution": "The crystal's structure or ground state is in some doubt; see the notes after the results.", "structure": {"cell": {"a": 2.929, "c": 5.95}, "sites": [["V", "1a", 0, 0, 0], ["Ni", "1b", 0.5, 0.5, 0.2452], ["Rh", "1b", 0.5, 0.5, 0.7528], ["Zn", "1a", 0, 0, 0.4782]], "relaxed_in": "r²SCAN", "starting_structure": "a calculated one from the Alexandria database"}, "values": {"mean_charges_e": {"V": 1.12, "Ni": -0.53, "Rh": -0.85, "Zn": 0.27}, "mean_basin_volumes_Å3": {"V": 9.6, "Ni": 13.2, "Rh": 16.8, "Zn": 11.4}}, "ground_state": {"method": "r²SCAN", "program": "our DFT code", "energy_above_hull_meV_per_atom": 53, "magnetic_order": "ferromagnetic", "kind_of_order_is_decided_in_this_method": false}, "notes_on_the_results": {"notes": ["The remaining notes are on the crystal's structure and ground state.", "The crystal's relaxation moved far from the starting structure.", "The magnetic order is undecided, since the lowest states are too close to rank with confidence."]}, "run_times": {"this_property": ["Our DFT code, r²SCAN single point with Bader charges (4 atoms, 4,096 k-points, spin-polarised): 3.7 min on 4 vCPUs (Intel Xeon)."]}}